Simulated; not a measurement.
{"formula": "IrAsTe", "space_group": "P2_1/c", "property": "effective masses", "method": {"name": "r²SCAN without spin–orbit coupling or phonons, as the bare bands' conductivity masses, averaged over each edge's carriers at 300 K", "program": "The DFT code and BoltzTraP2 26.3.1"}, "notes": ["A carrier's mass is the harmonic mean over directions.", "The distance to the next band is the least at one k-point, among the states within 0.1 eV of the edge.", "Spin–orbit coupling on its heavy atoms can change the masses markedly.", "Coordinates of k are in the reciprocal axes of the conventional cell."], "caution": "Some of these results are doubtful; see the notes after them.", "values": {"electron_mass_mₑ": 0.47, "electron_masses_by_direction_mₑ": {"along b": 0.35, "at 18° from the normal to the bc plane": 0.53, "at 18° from c": 0.62}, "electron_density_of_states_mass_mₑ": 0.99, "effective_density_of_conduction_states_at_300_K_per_cm3": 2.5e+19, "conduction_bottom_at": "zone-boundary point k = (0.5, 0.5, −0.5)", "distance_to_the_next_conduction_band_eV": 0.0, "hole_mass_mₑ": 0.33, "hole_masses_by_direction_mₑ": {"at 11° from [101]": 0.23, "at 11° from [10−1]": 0.28, "along b": 0.75}, "hole_density_of_states_mass_mₑ": 0.56, "effective_density_of_valence_states_at_300_K_per_cm3": 1e+19, "valence_top_at": "near k = (0.36, 0, −0.37)", "distance_to_the_next_valence_band_eV": 0.77}, "structure": {"cell": {"a": 6.434, "b": 6.204, "c": 6.414, "beta": 104.33}, "sites": [["Ir", "4e", 0.2358, 0.0129, 0.2457], ["As", "4e", 0.134, 0.1303, 0.8641], ["Te", "4e", 0.3481, 0.624, 0.1519]], "relaxed_in": "r²SCAN", "starting_structure": "a calculated one from the Alexandria database"}, "ground_state": {"method": "r²SCAN", "program": "dft", "energy_above_hull_meV_per_atom": 7, "magnetic_order": "none"}, "notes_on_the_results": {"notes": ["Two bands meet at the conduction bottom, to within 5 meV.", "The gap of these bands, 0.32 eV, is well under HSE06's with spin–orbit coupling, 0.66, so a light band's mass is probably too light.", "The remaining notes are on the crystal's structure and ground state.", "The crystal lies 7 meV per atom above another structure of this formula, one from the Materials Project in space group P2_13.", "In r²SCAN, a gap as narrow as this crystal's is often half the real one, or less."], "on_the_method": {"known_error": "These bands' gap is far from HSE06's, which our tests don't cover, and a light band's mass can then be off by a factor of two or more."}}, "run_times": {"this_property": ["r²SCAN single point with band energies, 6 runs (12 atoms, 90 k-points): from 8 s (bands at 65 k-points) to 20 s (bands at 320 k-points) on 16 vCPUs (AMD EPYC), summing to 89 s.", "r²SCAN single point with band energies (12 atoms, 90 k-points, bands at 1 k-point): 12 s on 4 vCPUs (AMD EPYC).", "BoltzTraP2, band interpolation and Boltzmann transport (12 atoms, 4 bands, 634 irreducible k-points): 29 s on 4 vCPUs (AMD EPYC).", "Together these used 26 vCPU-minutes."]}}